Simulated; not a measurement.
{"formula": "TaRhIrAl", "space_group": "I-4m2", "property": "relaxed structure and formation energy", "method": {"name": "r²SCAN", "program": "dft", "known_error": "On alloys and other crystals with few anions or none in our tests, it missed measured formation enthalpies by 0.05 eV per atom and volumes by 1.5% on average. Its competing phases and elements may have used any of our builds. Put on one zero, their energies agreed within 0.13 meV per atom in nine of ten, but about one magnetic run in fifty ended in another state."}, "notes": ["A learned potential took the relaxation's first steps, and DFT finished it. No distortion of lower symmetry was looked for, except any that an order of spins or orbitals brings, so the crystal may be unstable against one.", "The values with spin–orbit coupling rest on a further run, with no atom moved. All the others leave it out.", "The hull is built from a list of measured and predicted phases of these elements, in the same method. Most of those were relaxed by a learned potential and then loosely by DFT, which in a few left the potential's cell as it was.", "In our tests the cohesive energies of 22 transition metals missed by 0.4 eV per atom on average, and a compound carries its elements' errors in proportion.", "The states at the Fermi level are averaged over about 0.1 eV.", "The formation energy is relative to bcc Ta, fcc Rh, fcc Ir and fcc Al.", "Our list of phases has no other structure of this formula, so none was compared."], "values": {"formation_energy_eV_per_atom": -0.844, "energy_above_hull_meV_per_atom": 65, "cohesive_energy_eV_per_atom": 6.87, "band_gap_eV": 0.0, "states_at_fermi_level_per_eV_per_atom": 0.21, "unenhanced_sommerfeld_coefficient_mJ_per_K2_per_mol_of_atoms": 0.49, "density_g_per_cm3": 14.07, "volume_Å3_per_atom": 14.85, "magnetic_order": "none", "formation_energy_with_spin_orbit_eV_per_atom": -0.846, "band_gap_with_spin_orbit_eV": 0.0, "states_at_fermi_level_with_spin_orbit_per_eV_per_atom": 0.19, "dimensions_of_bonding": 3, "is_polar": false, "nearest_neighbours_Å": {"Rh–Al": 2.72, "Ta–Ir": 2.72, "Ta–Rh": 2.72}, "neighbours": {"Ta": "4 Rh at 2.72 Å, 4 Ir at 2.72 Å and 4 Al at 2.87 Å [cuboctahedron]", "Rh": "4 Ta at 2.72 Å, 4 Al at 2.72 Å and 4 Ir at 2.87 Å [cuboctahedron]", "Ir": "4 Ta at 2.72 Å, 4 Al at 2.72 Å and 4 Rh at 2.87 Å [cuboctahedron]", "Al": "4 Rh at 2.72 Å, 4 Ir at 2.72 Å and 4 Ta at 2.87 Å [cuboctahedron]"}, "lowest_mixture_of_other_formulas": [{"formula": "RhAl", "space_group": "Pm-3m", "share_of_atoms": 0.5, "formation_energy_eV_per_atom": -1.167, "structure_is_from": "the Materials Project"}, {"formula": "TaIr", "space_group": "Cmcm", "share_of_atoms": 0.5, "formation_energy_eV_per_atom": -0.652, "structure_is_by_analogy": true}], "energy_above_that_mixture_meV_per_atom": 65}, "structure": {"cell": {"a": 4.053, "c": 7.232}, "sites": [["Ta", "2a", 0, 0, 0], ["Rh", "2c", 0, 0.5, 0.25], ["Ir", "2d", 0, 0.5, 0.75], ["Al", "2b", 0, 0, 0.5]], "relaxed_in": "r²SCAN", "before_relaxation": {"source": "a calculated one from the Alexandria database", "space_group": "I-4m2", "cell": {"a": 4.081, "c": 7.283}, "sites": [["Ta", "2a", 0, 0, 0], ["Rh", "2c", 0, 0.5, 0.25], ["Ir", "2d", 0, 0.5, 0.75], ["Al", "2b", 0, 0, 0.5]]}}, "notes_on_the_results": {"notes": ["The TaIr in the mixture lies 11 meV per atom below a measured form, which is in space group Pmma (COD 1523600).", "No lower state came from starting with parallel spins.", "Its electrons could fill whole bands, but these overlap the next by at least 0.73 eV."]}, "run_times": {"relaxation_and_ground_state": ["The learned potential PET-MAD, first guess at the structure, which DFT may not use (4 atoms): 14 s on 4 vCPUs (Intel Xeon).", "r²SCAN single point, 4 runs (4 atoms): from 8 s (144 k-points, spin-polarised) to 13 s (576 k-points, spin-polarised, light settings) on 4 vCPUs, summing to 37 s.", "r²SCAN relaxation (4 atoms, 9×9×9 k-mesh, 5 steps): 13 s on 4 vCPUs (Intel Xeon).", "r²SCAN relaxation (4 atoms, 3,456 k-points, 5 steps): 15 s on 16 vCPUs (AMD EPYC).", "r²SCAN single point with band energies, 3 runs (4 atoms, 800 k-points): from 8 s (bands at 23 k-points) to 20 s (bands at 301 k-points) on 4 vCPUs, summing to 36 s.", "r²SCAN single point with band energies (4 atoms, 800 k-points, bands at 1,203 k-points): 9 s on 16 vCPUs (Intel Xeon).", "r²SCAN single point with density of states (4 atoms, 14×14×14 k-mesh): 24 s on 4 vCPUs (Intel Xeon).", "r²SCAN+SOC single point with density of states (4 atoms, 14×14×14 k-mesh): 14 s on 16 vCPUs (AMD EPYC).", "Together these used 18 vCPU-minutes."]}}